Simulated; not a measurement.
{"formula": "Y5CoAg2", "space_group": "Pbam", "property": "relaxed structure and formation energy", "method": {"name": "r²SCAN", "program": "dft", "known_error": "On alloys and other crystals with few anions or none in our tests, it missed measured formation enthalpies by 0.05 eV per atom and volumes by 1.5% on average. Its competing phases and elements may have used any of our builds. Put on one zero, their energies agreed within 0.13 meV per atom in nine of ten, but about one magnetic run in fifty ended in another state."}, "notes": ["A learned potential took the relaxation's first steps, and DFT finished it. No distortion of lower symmetry was looked for, except any that an order of spins or orbitals brings, so the crystal may be unstable against one.", "The hull is built from a list of measured and predicted phases of these elements, in the same method. Most of those were relaxed by a learned potential and then loosely by DFT, which in a few left the potential's cell as it was.", "In our tests the cohesive energies of 22 transition metals missed by 0.4 eV per atom on average, and a compound carries its elements' errors in proportion.", "The states at the Fermi level are averaged over about 0.1 eV.", "A label such as Y1 counts that element's sites, in the structure's order.", "The formation energy is relative to hcp Y (ferromagnetic in r²SCAN, unlike the real metal; the moments lower that metal by about 40 meV per Y atom), ferromagnetic fcc Co (lower in r²SCAN than its usual form) and fcc Ag.", "Our list of phases has no other structure of this formula, so none was compared.", "r²SCAN puts the magnetic metals Cr, Fe and Co too low in energy beside many of their compounds, so one that has been made can seem unstable, most of all where that element is among its competing phases. In our tests, the formation energies of CoSb, Co₂P, Zr₂Co, HfCo₂, FeGe, FeSi and Cr₃Si lay about 0.1 to 0.2 eV per atom above measured ones, but those of Pt's alloys with Cr or Fe (CrPt₃, FePt, FePt₃ and Fe₃Pt) lay about as far below."], "structure": {"cell": {"a": 8.814, "b": 11.731, "c": 4.022}, "sites": [["Y", "2a", 0, 0, 0], ["Y", "4g", 0.149, 0.3086, 0], ["Y", "4h", 0.1745, 0.5772, 0.5], ["Co", "2c", 0, 0.5, 0], ["Ag", "4h", 0.0638, 0.8242, 0.5]], "relaxed_in": "r²SCAN", "before_relaxation": {"source": "a calculated one from the Alexandria database", "space_group": "Pbam", "cell": {"a": 8.749, "b": 11.814, "c": 4.056}, "sites": [["Y", "2a", 0, 0, 0], ["Y", "4g", 0.1468, 0.3062, 0], ["Y", "4h", 0.1767, 0.5738, 0.5], ["Co", "2c", 0, 0.5, 0], ["Ag", "4h", 0.0687, 0.8239, 0.5]]}}, "values": {"formation_energy_eV_per_atom": -0.155, "energy_above_hull_meV_per_atom": 40, "cohesive_energy_eV_per_atom": 4.04, "band_gap_eV": 0.0, "states_at_fermi_level_per_eV_per_atom": 0.85, "unenhanced_sommerfeld_coefficient_mJ_per_K2_per_mol_of_atoms": 2.01, "density_g_per_cm3": 5.74, "volume_Å3_per_atom": 25.99, "magnetic_order": "none", "dimensions_of_bonding": 3, "is_polar": false, "nearest_neighbours_Å": {"Y–Co": 2.6, "Y–Ag": 2.93}, "neighbours": {"Y1": "4 Ag at 2.93 Å and 4 Y at 3.62 Å", "Y2": "1 Co at 2.60 Å and 4 Ag (2 at 3.16 and 2 at 3.24 Å)", "Y3": "2 Co at 2.69 Å (97° apart), 3 Ag (1 at 3.06, 1 at 3.62 and 1 at 3.76 Å) and 9 Y at 3.57 to 3.74 Å", "Co": "6 Y (2 at 2.60 and 4 at 2.69 Å) [octahedron, angles 83 to 97°]", "Ag": "9 Y at 2.93 to 3.76 Å"}, "lowest_mixture_of_other_formulas": [{"formula": "Y2Ag", "space_group": "Pnma", "share_of_atoms": 0.75, "formation_energy_eV_per_atom": -0.221, "structure_is_by_analogy": true}, {"formula": "YCo", "space_group": "R-3m", "share_of_atoms": 0.25, "formation_energy_eV_per_atom": -0.116, "structure_is_from": "the Materials Project"}], "energy_above_that_mixture_meV_per_atom": 40}, "notes_on_the_results": {"notes": ["No lower state came from starting with parallel or opposed spins. The first, coarse run had moments, which died in the relaxation."]}, "run_times": {"relaxation_and_ground_state": ["The learned potential PET-OMat, first guess at the structure, which DFT may not use (16 atoms): 11 s on 4 vCPUs (Intel Xeon).", "r²SCAN single point, 2 runs (16 atoms): 16 s (84 k-points, light settings) and 39 s (24 k-points, spin-polarised) on 4 vCPUs (AMD EPYC).", "r²SCAN single point, 10 runs (16 atoms): from 14 s to 30 s (both of those: 84 k-points, spin-polarised, light settings) on 16 vCPUs, summing to 3.6 min.", "r²SCAN relaxation, 2 runs (16 atoms, 120 k-points, spin-polarised, 6 steps): 46 to 55 s each on 16 vCPUs (AMD EPYC).", "r²SCAN single point with band energies (16 atoms, 120 k-points, bands at 117 k-points): 14 s on 16 vCPUs (AMD EPYC).", "Together these used 93 vCPU-minutes."]}}